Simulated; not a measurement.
{"reaction": "GeBr4 → GeBr3 + Br", "what": "Loss of Br from germanium tetrabromide as a radical, in the gas", "about": "Each species is calculated as one uncharged molecule in vacuum, in its lowest form found, whatever its form in a real solid, liquid or vapour. Molecules are chosen to fill series, and some have never been made.", "series": ["Loss of Br from MBr4 as a radical, in the gas", "Loss of X from GeX4 as a radical, in the gas", "Loss of Br from GeBrZ3 as a radical, in the gas", "Loss of Br from GeBrₙH₄₋ₙ as a radical, in the gas", "Loss of Br from GeBrₙ as a radical, in the gas"], "method": {"program": "The DFT code, in Gaussian basis sets, with all electrons and scalar relativity (X2C).", "structures": "Shapes, conformers and spins were searched with the learned potential OrbMol-v2. The lowest few of each spin were then relaxed in PBE0-D3(BJ), which also gave the harmonic vibrations. That used x2c-TZVPPall on C and H, and the energies' basis on other atoms.", "energies": "Single points on those structures, each with a search for lower electronic states, in x2c-TZVPPall (quadruple zeta from K on) with added diffuse functions, and with no counterpoise correction. Open shells are unrestricted, and so is a singlet where that lowers it. Each species has the spin that is lowest in ωB97M-V, which is the main method. ωB97M(2) is a double hybrid.", "CCSD(T)": "On restricted Hartree–Fock orbitals, in x2c-TZVPPall, plus MP2's change on going to x2c-QZVPPall with added diffuse functions. Hf to Hg instead have cc-pwCVTZ-PP and cc-pwCVQZ-PP, with core potentials. The valence is correlated, with any shells just under it, and the rest is frozen. It isn't extrapolated to a complete basis.", "thermal_terms": "An ideal gas at 1 bar, of rigid rotors with PBE0-D3(BJ)'s unscaled harmonic vibrations. The entropy of modes under about 100 cm⁻¹ is damped by Grimme's formula. Only one conformer counts, so entropies and free energies of floppy molecules are rough. All the methods share these terms, and the spin–orbit shift.", "charges_and_bond_orders": "Intrinsic charges and spin populations come from the DFT code's own form of intrinsic atomic orbitals, and bond orders are Wiberg–Mayer indices in similar orbitals.", "spin_orbit_coupling": "Only degenerate radicals' first-order lowering is counted, from their PBE0 orbitals, or for a free atom from the DFT code's built-in PBE atom."}, "check_against_measurements": "On 36 measured main-group bond enthalpies (nearly all to H, halogens or alkyls, and none of them to Ga or In), ωB97M-V is off by a mean of 10 kJ/mol (3.1%), and passes the marks that were set beforehand. Its changes between like molecules are 18% off, and 40 of the 40 clear ones have the right sign. The other methods' mean errors are PBE0-D3(BJ) 4.7% on 39, r²SCAN-D4 5.4% on 39, ωB97M(2) 3.3%, CCSD(T) 3.3% on 38. Cases that the two ωB97M functionals were probably fitted to don't count for those.", "check_of_the_search": "Of 139 random reactions that were searched again, with 2.5 times the effort and other random starts, 0 of 263 species and 2 of 32 saddles came out over 4 kJ/mol lower. The largest fall in a barrier was 41 kJ/mol (13%). The reaction enthalpies moved by a mean of 0.1 kJ/mol (0.04%). That leaves out 1 whose repeat hadn't ended.", "products_less_reactants": {"enthalpy_at_298_K_kJ_per_mol": {"ωB97M-V": 285.8, "PBE0-D3(BJ)": 291.0, "r²SCAN-D4": 287.0, "ωB97M(2)": 303.5, "CCSD(T)": 302.7}, "agreement": "The 5 values agree on its sign. They span 18 kJ/mol, or 6% of ωB97M-V's.", "its_parts_kJ_per_mol": {"ωB97M-V electronic energy": 303.2, "spin–orbit shift": -15.4, "PBE0-D3(BJ) zero-point energy": -3.4, "heating to 298 K": 1.5}, "PBE0-D3(BJ)_entropy_at_298_K_J_per_mol_K": 154, "ωB97M-V_Gibbs_energy_at_1_bar_kJ_per_mol": {"298 K": 240, "500 K": 208, "700 K": 176}, "D3(BJ)_dispersion's_part_of_PBE0's_value_kJ_per_mol": 9.3}, "the_broken_bond_in_PBE0-D3(BJ)": {"ligand": "Br", "distances_Å": {"Ge–Br": 2.276}, "bond_order": 0.92, "relaxed_force_constant_N_per_m": 218, "ligand's_intrinsic_charge_e": -0.19, "ligand's_Bader_charge_e": -0.4, "electronic_energy_to_part_the_unrelaxed_fragments_kJ_per_mol": 310, "their_relaxation_afterwards_kJ_per_mol": {"the rest": -3, "the ligand": 0}}, "ceilings_on_the_rate": {"method": "A rough ceiling, as no path was searched: the equilibrium constant, times the rate at which the two products would rejoin if every collision of hard spheres 5 Å across did so, and at most kT/h. A barrier to rejoining, a change of spin or the need to line up makes the real rate lower, perhaps by powers of ten. It's the forward rate alone, in the high-pressure limit, so a small molecule at a reactor's pressure can be far slower, and a surface far faster. The rates aren't checked against measurements, and an error of 10 kJ/mol changes one 8-fold at 300 °C. The methods share their entropies, whose error can be tenfold too, and isn't in the spread.", "200 °C": {"log10_of_the_rate_per_s": {"ωB97M-V": -13.8, "PBE0-D3(BJ)": -14.3, "r²SCAN-D4": -13.9, "ωB97M(2)": -15.7, "CCSD(T)": -15.6}, "spread_across_methods_in_powers_of_ten": 1.9, "in_ωB97M-V": {"set_by": "the products' parting", "ΔH_kJ_per_mol": 285, "log10_of_the_prefactor_of_exp(−ΔH/RT)_per_s": 17.7}}, "300 °C": {"log10_of_the_rate_per_s": {"ωB97M-V": -8.3, "PBE0-D3(BJ)": -8.7, "r²SCAN-D4": -8.4, "ωB97M(2)": -9.9, "CCSD(T)": -9.8}, "spread_across_methods_in_powers_of_ten": 1.6, "in_ωB97M-V": {"set_by": "the products' parting", "ΔH_kJ_per_mol": 285, "log10_of_the_prefactor_of_exp(−ΔH/RT)_per_s": 17.7}}, "400 °C": {"log10_of_the_rate_per_s": {"ωB97M-V": -4.4, "PBE0-D3(BJ)": -4.8, "r²SCAN-D4": -4.5, "ωB97M(2)": -5.8, "CCSD(T)": -5.7}, "spread_across_methods_in_powers_of_ten": 1.4, "in_ωB97M-V": {"set_by": "the products' parting", "ΔH_kJ_per_mol": 285, "log10_of_the_prefactor_of_exp(−ΔH/RT)_per_s": 17.7}}}, "species": [{"species": "GeBr4", "name": "germanium tetrabromide", "formula": "Br4Ge", "spin": "singlet", "starts_relaxed": {"by the learned potential": 16, "by DFT, until clearly higher": 3}, "in_PBE0-D3(BJ)": {"bonds_to_the_centre": [{"ligand": "Br", "count": 4, "distances_Å": {"Ge–Br": 2.275}, "bond_order": 0.92, "relaxed_force_constant_N_per_m": 218, "ligand's_intrinsic_charge_e": -0.19}], "angles_degrees": {"Br–Ge–Br": [109, 110]}, "centre's_charge_e": {"intrinsic": 0.75, "Bader": 1.6}, "dipole_moment_D": 0.0, "highest_filled_level_eV": -8.76, "orbital_gap_eV": 5.69, "zero_point_energy_kJ_per_mol": 10.2, "entropy_at_298_K_J_per_mol_K": 389, "strongest_harmonic_infrared_bands_[cm⁻¹,km/mol]": [[109, 5], [332, 168]], "atoms_Å": "Ge 0.000 0.000 0.000; Br 1.658 -1.247 -0.936; Br 0.696 2.158 0.194; Br -0.501 -0.828 2.059; Br -1.852 -0.083 -1.319"}}, {"species": "GeBr3", "name": "germanium tribromide", "formula": "Br3Ge", "spin": "doublet", "⟨S²⟩_in_ωB97M-V": 0.756, "starts_relaxed": {"by the learned potential": 16, "by DFT, until clearly higher": 3}, "in_PBE0-D3(BJ)": {"bonds_to_the_centre": [{"ligand": "Br", "count": 3, "distances_Å": {"Ge–Br": 2.311}, "bond_order": 0.99, "relaxed_force_constant_N_per_m": 184, "ligand's_intrinsic_charge_e": -0.19}], "angles_degrees": {"Br–Ge–Br": [109]}, "centre's_charge_e": {"intrinsic": 0.56, "Bader": 1.22}, "centre's_intrinsic_spin_population": 0.53, "dipole_moment_D": 0.86, "highest_filled_level_eV": -7.28, "orbital_gap_eV": 2.6, "zero_point_energy_kJ_per_mol": 6.8, "entropy_at_298_K_J_per_mol_K": 367, "strongest_harmonic_infrared_bands_[cm⁻¹,km/mol]": [[112, 1], [248, 4], [307, 118]], "atoms_Å": "Ge 0.000 0.000 0.000; Br -0.329 1.524 -1.706; Br 1.168 1.011 1.720; Br 1.212 -1.799 -0.799"}}, {"species": "Br", "name": "bromine atom", "formula": "Br", "smiles": "[Br]", "spin": "doublet", "⟨S²⟩_in_ωB97M-V": 0.752}], "run_times": ["search over shapes, conformers and spins, with the learned potential OrbMol-v2, 2 runs (4 to 5 atoms): 29 to 40 s each on 4 vCPUs (AMD EPYC).", "PBE0-D3(BJ) relaxations and vibrations, in the DFT code, 3 runs (1 to 5 atoms): 7 to 577 s each on 4 vCPUs (AMD EPYC, Intel Xeon).", "single points in four functionals, with PBE0's charges and bond orders, in the DFT code, 3 runs (1 to 5 atoms): 12 to 89 s each on 4 vCPUs (AMD EPYC, Intel Xeon).", "CCSD(T) in a triple-zeta basis, and MP2 in a quadruple-zeta one, in the DFT code, 2 runs (4 to 5 atoms): 44 to 103 s each on 16 vCPUs (AMD EPYC).", "CCSD(T) in a triple-zeta basis, and MP2 in a quadruple-zeta one, in the DFT code (1 atoms): 4 s on 4 vCPUs (AMD EPYC).", "PBE0-D3(BJ) single points of the two unrelaxed fragments, in the DFT code (4 atoms): 14 s on 4 vCPUs (AMD EPYC)."]}